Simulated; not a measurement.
{"formula": "Ba3CeTiS6", "space_group": "R-3c", "property": "effective masses", "method": {"name": "r²SCAN+rVV10 without spin–orbit coupling or phonons, as the bare bands' conductivity masses, averaged over each edge's carriers at 300 K", "program": "The DFT code and BoltzTraP2 26.3.1"}, "notes": ["A carrier's mass is the harmonic mean over directions.", "The distance to the next band is the least at one k-point, among the states within 0.1 eV of the edge.", "A density-of-states mass is that of one band with both spins which would hold as many carriers.", "The moments are held in their order, which a real crystal may have lost at 300 K. Another order, even of nearly the same energy, can halve or double a heavy mass.", "Values are capped at 50 mₑ. A heavier mass is only rough, and the interpolation's noise can make it far too light.", "Coordinates of k are in the reciprocal axes of the conventional cell.", "The remaining notes are on the crystal's structure and ground state.", "r²SCAN leaves the 4f electron of trivalent Ce at the Fermi level, which can make an insulator a metal. A partly filled 4f shell has several states in r²SCAN, and a calculation can end in one that is up to 0.1 eV per atom above the lowest.", "Beside the open 4f shell of trivalent Ce, Eu or Yb, the gap in r²SCAN+rVV10 usually opens at the 4f levels, and was 4 to 8 times too narrow in our tests on five oxides.", "r²SCAN+rVV10 can choose the wrong magnetic order, or give one to a crystal that really has none."], "caution": "Some of these results are doubtful; see the notes after them.", "values": {"electron_mass_mₑ": 3.1, "electron_masses_by_direction_mₑ": {"in the ab plane": 3.4, "along c": 2.6}, "electron_density_of_states_mass_mₑ": 3.2, "effective_density_of_conduction_states_at_300_K_per_cm3": 1.4e+20, "conduction_bottom_at": "Γ", "distance_to_the_next_conduction_band_of_its_spin_eV": 0.0, "distance_to_the_conduction_bottom_of_the_other_spin_eV": 0.04, "hole_mass_mₑ": 7.2, "hole_masses_by_direction_mₑ": {"in the ab plane": "over 50", "along c": 2.5}, "hole_density_of_states_mass_mₑ": 7.0, "effective_density_of_valence_states_at_300_K_per_cm3": 4.6e+20, "valence_top_at": "zone-boundary point k = (0, 1, 0.5)", "distance_to_the_next_valence_band_of_its_spin_eV": 0.01, "distance_to_the_valence_top_of_the_other_spin_eV": 0.49}, "structure": {"cell": {"a": 12.064, "c": 13.791}, "sites": [["Ba", "18e", 0.3735, 0, 0.25], ["Ce", "6a", 0, 0, 0.25], ["Ti", "6b", 0, 0, 0], ["S", "36f", 0.0249, 0.1805, 0.3919]], "relaxed_in": "r²SCAN+rVV10", "starting_structure": "a guess, made by putting other elements into another crystal's structure, and relaxing or resizing it with learned potentials"}, "ground_state": {"method": "r²SCAN+rVV10", "program": "dft", "energy_above_hull_meV_per_atom": 0, "magnetic_order": "ferrimagnetic", "kind_of_order_is_decided_in_this_method": false}, "notes_on_the_results": {"notes": ["Two bands of one spin meet at the conduction bottom, to within 5 meV.", "Holes, whose edge lies at the zone-boundary point k = (0, 1, 0.5): 190 mₑ in the ab plane and 2.47 along c, with a harmonic mean of 7.22. Their density-of-states mass, that of one band with both spins which would hold as many carriers as all their valleys do, is 6.98 mₑ. At the edge's own wavevector, the next band of its spin lies 0.13 eV lower. Among the states within 0.1 eV of the edge, that vertical distance falls to about 0.01 eV. The other spin's edge lies about 0.49 eV lower.", "HSE06 puts the conduction bottom at zone-boundary point k = (0.5, 0.5, 0), so the electrons' masses may differ from these.", "HSE06 puts the valence top at zone-boundary point k = (0.5, 0, 0.5), so the holes' masses may differ from these.", "The gap of these bands, 0.11 eV, is well under HSE06's, 1.99, but HSE06 can overstate the gaps of such compounds, so either may be the nearer.", "The real crystal may be a metal, without these band edges.", "The conduction band may be cerium's 4f, which r²SCAN misplaces.", "The remaining notes are on the crystal's structure and ground state.", "The magnetic order is undecided, since the lowest states are too close to rank with confidence."], "on_the_method": {"known_error": "We have no test on magnets or on bands as narrow as its electrons' and holes', whose masses depend strongly on the functional, and whose real carriers often hop as small polarons."}}, "run_times": {"this_property": ["r²SCAN+rVV10 single point with band energies, 5 runs (22 atoms, 81 k-points, spin-polarised): from 43 s (bands at 20 k-points) to 2.4 min (bands at 320 k-points) on 16 vCPUs (Intel Xeon), summing to 9.0 min.", "BoltzTraP2, band interpolation and Boltzmann transport (22 atoms, 9 bands, 409 irreducible k-points): 3 s on 4 vCPUs (Intel Xeon).", "Together these used 2.4 vCPU-hours."]}}